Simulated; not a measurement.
{"formula": "C7H9CuNO7P2", "space_group": "P-1", "property": "electric field gradients and quadrupole couplings", "method": {"name": "r²SCAN+rVV10", "program": "dft", "known_error": "In our tests on 74 crystals, none a known magnet or with a U, 83 quadrupole couplings lay typically 10% from the measured ones, but small ones can be far off, and in four salts with nearly degenerate d orbitals Fe's Mössbauer splittings were mostly 1.6 to 3 times too large."}, "notes": ["The gradients are for atoms at rest. Vzz is the tensor's principal value of largest size. A coupling is the size of eQVzz/h, for the isotope's tabulated quadrupole moment Q (Stone, IAEA, INDC(NDS)-0833, 2021). A site's number counts its element's sites in the structure's order.", "The gradients are those of the magnetic state, whose order, uneven filling of the orbitals or slight distortion can give a site a gradient or an asymmetry that the structure's symmetry forbids. Where it makes a site's atoms differ, the largest is given. An NQR line leaves out the hyperfine field of that order, which would split it.", "Our tests had no ²H, and no ¹⁴N in a molecule. Where water or a CH₃, NH₃ or NH₄ group turns, a measured coupling is an average, and can be far smaller.", "The remaining notes are on the crystal's structure and ground state.", "r²SCAN binds monovalent Cu in oxides too weakly against divalent Cu and the metal, by about 0.1 eV for each Cu atom in our test against measurement. So it makes Cu₂O unstable against CuO and Cu, though the real one is stable.", "Without a U, the gap in r²SCAN+rVV10 of a compound with moments on an open d shell can be several times too narrow.", "r²SCAN+rVV10 can choose the wrong magnetic order, or give one to a crystal that really has none."], "caution": "Some of these results are doubtful; see the notes after them.", "structure": {"cell": {"a": 5.36, "b": 9.699, "c": 10.448, "alpha": 108.72, "beta": 100.15, "gamma": 101.27}, "sites": [["N", "2i", 0.0576, 0.1523, 0.2098], ["H", "2i", -0.0061, 0.9451, 0.7706], ["H", "2i", 0.0842, 0.5164, 0.7159], ["H", "2i", 0.0778, 0.602, 0.1394], ["H", "2i", 0.1332, 0.2406, 0.7713], ["H", "2i", 0.1991, 0.7641, 0.681], ["H", "2i", 0.2852, 0.5355, 0.0343], ["H", "2i", 0.3137, 0.0719, 0.0966], ["H", "2i", 0.2825, 0.4194, 0.4794], ["H", "2i", 0.4513, 0.3095, 0.0535], ["Cu", "2i", 0.2392, 0.9357, 0.4908], ["C", "2i", 0.0116, 0.3966, 0.2435], ["C", "2i", 0.0566, 0.7381, 0.7372], ["C", "2i", 0.1969, 0.4184, 0.1678], ["C", "2i", 0.2367, 0.1683, 0.1367], ["C", "2i", 0.2529, 0.5612, 0.1388], ["C", "2i", 0.3105, 0.3018, 0.1151], ["C", "2i", 0.4929, 0.6929, 0.2347], ["P", "2i", 0.4168, 0.8682, 0.2196], ["P", "2i", 0.4315, 0.2749, 0.5795], ["O", "2i", 0.1872, 0.1407, 0.5073], ["O", "2i", 0.1865, 0.8861, 0.291], ["O", "2i", 0.2823, 0.3322, 0.8143], ["O", "2i", 0.3321, 1.0038, 0.6919], ["O", "2i", 0.3316, 0.7436, 0.4783], ["O", "2i", 0.3451, 0.849, 0.0696], ["O", "2i", 0.3578, 0.4239, 0.5727]], "relaxed_in": "r²SCAN+rVV10", "starting_structure": "a measured one from the Crystallography Open Database"}, "values": {"sites": {"N": {"Vzz_1e21_V_per_m2": 1.67, "asymmetry": 0.55, "isotope": "14N", "quadrupole_coupling_size_MHz": 0.824, "highest_NQR_line_MHz": 0.731}, "H1": {"Vzz_1e21_V_per_m2": 3.0, "asymmetry": 0.12, "isotope": "2H", "quadrupole_coupling_size_MHz": 0.207, "highest_NQR_line_MHz": 0.161}, "H2": {"Vzz_1e21_V_per_m2": 2.75, "asymmetry": 0.07, "isotope": "2H", "quadrupole_coupling_size_MHz": 0.19, "highest_NQR_line_MHz": 0.146}, "H3": {"Vzz_1e21_V_per_m2": 2.7, "asymmetry": 0.06, "isotope": "2H", "quadrupole_coupling_size_MHz": 0.187, "highest_NQR_line_MHz": 0.143}, "H4": {"Vzz_1e21_V_per_m2": 3.25, "asymmetry": 0.17, "isotope": "2H", "quadrupole_coupling_size_MHz": 0.225, "highest_NQR_line_MHz": 0.178}, "H5": {"Vzz_1e21_V_per_m2": 2.68, "asymmetry": 0.06, "isotope": "2H", "quadrupole_coupling_size_MHz": 0.185, "highest_NQR_line_MHz": 0.142}, "H6": {"Vzz_1e21_V_per_m2": 2.67, "asymmetry": 0.03, "isotope": "2H", "quadrupole_coupling_size_MHz": 0.185, "highest_NQR_line_MHz": 0.14}, "H7": {"Vzz_1e21_V_per_m2": 2.51, "asymmetry": 0.06, "isotope": "2H", "quadrupole_coupling_size_MHz": 0.173, "highest_NQR_line_MHz": 0.132}, "H8": {"Vzz_1e21_V_per_m2": 4.07, "asymmetry": 0.08, "isotope": "2H", "quadrupole_coupling_size_MHz": 0.281, "highest_NQR_line_MHz": 0.217}, "H9": {"Vzz_1e21_V_per_m2": 2.78, "asymmetry": 0.04, "isotope": "2H", "quadrupole_coupling_size_MHz": 0.192, "highest_NQR_line_MHz": 0.146}, "Cu": {"Vzz_1e21_V_per_m2": -11.8, "asymmetry": 0.07, "Vzz_axis": "at 87° to its shortest bond (to O)", "isotope": "63Cu", "quadrupole_coupling_size_MHz": 63.0, "highest_NQR_line_MHz": 31.5}, "C1": {"Vzz_1e21_V_per_m2": 3.12, "asymmetry": 0.18}, "C2": {"Vzz_1e21_V_per_m2": -3.7, "asymmetry": 0.73}, "C3": {"Vzz_1e21_V_per_m2": 4.34, "asymmetry": 0.13}, "C4": {"Vzz_1e21_V_per_m2": -3.89, "asymmetry": 0.76}, "C5": {"Vzz_1e21_V_per_m2": -1.48, "asymmetry": 0.76}, "C6": {"Vzz_1e21_V_per_m2": 3.34, "asymmetry": 0.28}, "C7": {"Vzz_1e21_V_per_m2": 3.12, "asymmetry": 0.45}, "P1": {"Vzz_1e21_V_per_m2": -3.63, "asymmetry": 0.33}, "P2": {"Vzz_1e21_V_per_m2": 4.98, "asymmetry": 0.43}, "O1": {"Vzz_1e21_V_per_m2": 8.27, "asymmetry": 0.71, "isotope": "17O", "quadrupole_coupling_size_MHz": 5.12, "highest_NQR_line_MHz": 1.42}, "O2": {"Vzz_1e21_V_per_m2": 8.44, "asymmetry": 0.71, "isotope": "17O", "quadrupole_coupling_size_MHz": 5.23, "highest_NQR_line_MHz": 1.45}, "O3": {"Vzz_1e21_V_per_m2": -16.7, "asymmetry": 0.99, "isotope": "17O", "quadrupole_coupling_size_MHz": 10.3, "highest_NQR_line_MHz": 2.73}, "O4": {"Vzz_1e21_V_per_m2": 8.46, "asymmetry": 0.69, "isotope": "17O", "quadrupole_coupling_size_MHz": 5.24, "highest_NQR_line_MHz": 1.46}, "O5": {"Vzz_1e21_V_per_m2": 7.57, "asymmetry": 0.82, "isotope": "17O", "quadrupole_coupling_size_MHz": 4.68, "highest_NQR_line_MHz": 1.28}, "O6": {"Vzz_1e21_V_per_m2": 6.72, "asymmetry": 0.15, "isotope": "17O", "quadrupole_coupling_size_MHz": 4.16, "highest_NQR_line_MHz": 1.24}, "O7": {"Vzz_1e21_V_per_m2": 13.8, "asymmetry": 0.81, "isotope": "17O", "quadrupole_coupling_size_MHz": 8.53, "highest_NQR_line_MHz": 2.33}}}, "ground_state": {"method": "r²SCAN+rVV10", "program": "dft", "energy_above_hull_meV_per_atom": 208, "magnetic_order": "antiferromagnetic"}, "notes_on_the_results": {"notes": ["By Löwdin's projections, Cu's d orbitals hold 9.28 electrons, and dxy + dx²−y² − (dxz + dyz)/2 − dz² is −0.59, with z along the axis of Vzz. These counts move charge from anions to cations, so they compare only between sites with like neighbours, and to about 0.03 electron. A positive imbalance makes Vzz more positive, but uneven p orbitals, which aren't counted, often outweigh it.", "Where the asymmetry is near 1, Vzz's sign and axis say little.", "The remaining notes are on the crystal's structure and ground state.", "The crystal's relaxation moved far from the starting structure.", "Its cell's c ends 6% longer than in the measured structure from which it began, which is beyond the usual error."]}, "run_times": {"this_property": ["r²SCAN+rVV10 single point with electric field gradients (54 atoms, 96 k-points, spin-polarised): 2.3 min on 16 vCPUs (AMD EPYC).", "r²SCAN+rVV10 single point (54 atoms, 96 k-points, spin-polarised): 3.5 min on 16 vCPUs (AMD EPYC).", "Together these used 94 vCPU-minutes."]}}